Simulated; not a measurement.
{"formula": "TlInF2", "space_group": "P4mm", "property": "one free layer's structure and bands, and the energy to peel it off the crystal", "method": {"name": "r²SCAN+rVV10", "program": "dft", "known_error": "In our tests its exfoliation energies lay within the wide scatter of measurements for three crystals and 35% under the one measurement for a fourth, the gaps of 11 monolayers were on average a fifth narrower than tunnelling spectra give on a substrate (which itself narrows them), and the ionisation energies of three dichalcogenides were within 0.15 eV of the usual values on a substrate, so that with the narrow gaps their affinities came out 0.4 to 0.6 eV too large, while wide-gap BN's ionisation energy was 1.5 eV too small."}, "notes": ["A layer's two faces differ, and the crystal's layers all point one way, so the free layer's energy includes that of the field across it, which the crystal lacks.", "The layer is polar, so its ionisation energies and affinities are for its lower face and then its upper one, by the heights in its structure.", "The layer's values leave out spin–orbit coupling, which can narrow a gap by up to about 1 eV, and move its edges, where they have Tl states.", "The layer was relaxed with about 14 Å of vacuum between its images, keeping its symmetry, and wasn't tested for distortions or unstable vibrations. Its cell is converged to about 0.3% by its stress, with any steps made between relaxations in fixed cells.", "The space group and the ground state are the bulk crystal's, as are the sizes of the errors in the later notes, though their warnings about the method hold for the layer too.", "The remaining notes are on the crystal's structure and ground state.", "Without spin–orbit coupling, the gap in r²SCAN+rVV10 of a halide of Tl or Pb is typically about 10% too narrow.", "With spin–orbit coupling a gap in r²SCAN+rVV10 is usually too narrow, so it needn't be nearer the real one than the gap without."], "caution": "Some of these results are doubtful; see the notes after them.", "structure": {"free_layer": {"layer_group_in_its_standard_setting": "p4mm", "cell": {"a": 3.954, "b": 3.954, "gamma": 90.0}, "columns": ["element", "x", "y", "height_Å"], "atoms": [["Tl", 0.0, 0.0, 1.46], ["In", 0.5, 0.5, -1.46], ["F", 0.0, 0.5, -0.043], ["F", 0.5, 0.0, -0.043]], "relaxed_in": "r²SCAN+rVV10"}, "bulk_crystal": {"cell": {"a": 3.962, "c": 5.141}, "sites": [["Tl", "1a", 0, 0, 0], ["In", "1b", 0.5, 0.5, 0.4302], ["F", "2c", 0.5, 0, 0.6601]], "relaxed_in": "r²SCAN+rVV10", "starting_structure": "a calculated one from the Alexandria database"}}, "values": {"exfoliation_energy_meV_per_Å2": 32.3, "exfoliation_energy_meV_per_atom": 127, "exfoliation_energy_without_relaxing_the_layer_meV_per_Å2": 55.6, "layer_band_gap_eV": 2.13, "layer_gap_is_direct": false, "layer_least_direct_gap_eV": 2.98, "layer_valence_top_at": "M", "layer_conduction_bottom_at": "X", "layer_ionisation_energy_eV": [5.47, 4.05], "layer_electron_affinity_eV": [3.34, 1.92], "layer_step_in_vacuum_level_eV": 1.42, "layer_magnetic_order": "none", "layer_thickness_between_outermost_nuclei_Å": 2.92, "layer_strain_when_freed_percent": -0.2, "layer_spacing_in_the_crystal_Å": 5.14, "shortest_contact_between_layers_Å": 3.57}, "ground_state": {"method": "r²SCAN+rVV10", "program": "dft", "energy_above_hull_meV_per_atom": 44, "magnetic_order": "none"}, "notes_on_the_results": {"notes": ["Where the edges lie is less sure than the gap, since other valleys may come close.", "The layer's gap in HSE06 isn't given, since that is set up only for a layer with a gap of its own whose two faces' vacuum levels differ by under 0.5 eV.", "In the DFT code's r²SCAN+rVV10, with no dipole correction, the layer's gap is 2.17 eV with spin–orbit coupling and 2.24 eV without. Without the dipole correction, the field of the layer's images can move both these results, so neither can be set against the 2.13 eV that it has with that correction.", "The gap with spin–orbit coupling isn't given as a value, since its run lacks a dipole correction.", "The shortest contact between the crystal's layers is Tl–In, which may be partly a chemical bond, unlike those in the van der Waals crystals of our tests."]}, "run_times": {"this_property": ["r²SCAN+rVV10 single point, 5 runs (4 atoms): from 6 s (32 k-points, cell with vacuum) to 13 s (8×8×8 k-mesh) on 4 vCPUs (Intel Xeon), summing to 47 s.", "r²SCAN+rVV10 relaxation in a fixed cell, 3 runs (4 atoms, 64 k-points, cell with vacuum): from 11 s (4 steps) to 12 s (5 steps) on 4 vCPUs (Intel Xeon), summing to 34 s.", "r²SCAN+rVV10 single point with band energies, 4 runs (4 atoms, cell with vacuum): from 7 s (36 k-points, bands at 11 k-points) to 12 s (32 k-points, bands at 40 k-points) on 4 vCPUs (Intel Xeon), summing to 37 s.", "r²SCAN+rVV10+SOC single point with band energies (4 atoms, 32 k-points, bands at 11 k-points, cell with vacuum): 13 s on 4 vCPUs (Intel Xeon).", "Together these used 8.7 vCPU-minutes."]}}